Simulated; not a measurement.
{"formula": "SbP2", "space_group": "C2/m", "property": "plasma frequency and Fermi velocity", "method": {"name": "r²SCAN+rVV10", "program": "The DFT code and BoltzTraP2 26.3.1", "known_error": "In our tests on 28 metals, its plasma frequencies missed the measured ones by 13% in the median and were mostly too high, most of all in the magnets Fe and FeSn, at 1.7 and 2.6 times the measured."}, "notes": ["BoltzTraP2 interpolated the bands from 2886 irreducible k-points. The sums over the Fermi surface are at 300 K, without spin–orbit coupling. The plasma frequency is Drude's, unscreened. All electrons are taken to have one mean free path λ, which isn't calculated. Correlations that make electrons heavier are left out."], "caution": "Some of these results are doubtful; see the notes after them.", "values": {"plasma_frequency_eV": 3.66, "rms_fermi_velocity_1e5_m_per_s": 11.9, "resistivity_times_mean_free_path_1e-16_ohm_m2": 44.4, "lowest_plasma_frequency_eV": 0.37, "highest_plasma_frequency_eV": 6.31, "resistivity_times_mean_free_path_along_best_axis_1e-16_ohm_m2": 15.0, "resistivity_times_mean_free_path_along_worst_axis_1e-16_ohm_m2": null}, "structure": {"cell": {"a": 11.776, "b": 3.213, "c": 8.485, "beta": 112.56}, "sites": [["Sb", "4i", 0.073, 0, 0.1794], ["P", "4i", 0.1273, 0, 0.7612], ["P", "4i", 0.3982, 0, 0.4261]], "relaxed_in": "r²SCAN+rVV10", "starting_structure": "a calculated one from the Alexandria database"}, "ground_state": {"method": "r²SCAN+rVV10", "program": "dft", "energy_above_hull_meV_per_atom": 53, "magnetic_order": "none"}, "notes_on_the_results": {"notes": ["The plasma frequency is 6.31 eV along b, 0.55 at 8° from the normal to the ab plane and 0.37 at 8° from a, with a root mean square of 3.66. On their own k-mesh, these sums have 0.090 states per eV and atom at the Fermi level.", "The resistivity times λ is 15.0 × 10⁻¹⁶ Ω m² along b, 1900 normal to the ab plane and 3700 along a, with a harmonic mean of 44.4. A product of over 999 isn't given as a value, since it is only rough, and the k-mesh's noise can make it far too low.", "Its free electrons move almost only along one direction. Such a metal often opens a gap by a Peierls distortion, which needs a larger cell or less symmetry than the relaxation allows."]}, "run_times": {"this_property": ["r²SCAN+rVV10 single point with band energies, 7 runs (6 atoms, 288 k-points): from 6 s (bands at 144 k-points) to 27 s (bands at 2,886 k-points) on 16 vCPUs (AMD EPYC), summing to 81 s.", "BoltzTraP2, band interpolation and Boltzmann transport, 4 runs (6 atoms, 3 bands): from 5 s (144 irreducible k-points) to 38 s (2,886 irreducible k-points) on 4 vCPUs (AMD EPYC), summing to 56 s.", "Together these used 25 vCPU-minutes."]}}